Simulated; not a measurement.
{"formula": "MgPaSbO6", "space_group": "P-31c", "property": "Bader charges", "method": {"name": "r²SCAN, with Bader's analysis of the density", "program": "our DFT code", "known_error": "In our tests on over 100 crystals, our DFT code's and VASP's mean charges of an element differed by 0.01 e in the median, and by about 0.3 e at most, in perchlorates, where our DFT code's match a calculation with all the electrons."}, "notes": ["A Bader charge is not an oxidation state: in a salt it's usually smaller, and in an alloy it also counts how the atoms share the space.", "Our own script averages the atoms' charges, and gives any maximum of the density on a bond between two like atoms of a non-metal or metalloid to those atoms.", "The values leave out spin–orbit coupling.", "The remaining notes are on the crystal's structure and ground state.", "Few compounds of Pa have been made, so a missing competing phase is likelier than usual.", "Where empty 5f levels set the gap, that in r²SCAN can be far narrower than a hybrid functional's, and we haven't tested it against measurement.", "With spin–orbit coupling a gap in r²SCAN is usually too narrow, so it needn't be nearer the real one than the gap without."], "structure": {"cell": {"a": 5.189, "c": 9.574}, "sites": [["Mg", "2c", "1/3", "2/3", 0.25], ["Pa", "2b", 0, 0, 0], ["Sb", "2d", "2/3", "1/3", 0.25], ["O", "12i", 0.0142, 0.351, 0.6343]], "relaxed_in": "r²SCAN", "starting_structure": "a calculated one from the Alexandria database"}, "values": {"mean_charges_e": {"Mg": 1.76, "Pa": 3.09, "Sb": 3.08, "O": -1.32}, "mean_basin_volumes_Å3": {"Mg": 4.5, "Pa": 15.8, "Sb": 8.8, "O": 13.8}}, "ground_state": {"method": "r²SCAN", "program": "our DFT code", "energy_above_hull_meV_per_atom": 17, "magnetic_order": "none"}, "run_times": {"this_property": ["Our DFT code, r²SCAN single point with Bader charges (18 atoms, 196 k-points): 36 s on 4 vCPUs (Intel Xeon)."]}}